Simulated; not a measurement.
{"formula": "PbCuAsS3", "space_group": "Pmn2_1", "property": "relaxed structure and ground state", "method": {"name": "LDA", "program": "dft", "in_general": "The crystal is relaxed with density functional theory in a plane-wave PAW code, using LDA, the local density approximation, with spin. DFT starts from a learned potential's guess (PET-MAD or PET-OMat) where that lies near the starting structure, and from the starting structure too where the guess goes far. A few collinear magnetic orders are tried wherever a moment survives, and the relaxation keeps the starting symmetry unless such an order lowers it. All this is at 0 K, for perfectly ordered crystals, without zero-point energy, spin–orbit coupling, a Hubbard U or long-range dispersion forces.", "caveats": ["Spin–orbit coupling, which is left out, may narrow or close this gap. In our tests on 186 insulators with lead, pooled over methods from PBE and r²SCAN to hybrids and G₀W₀, it took 0.3 eV off the gap in the median, and up to 1.4.", "Its PAW files were made for PBE, and in tests two programs' LDA formation energies typically differed by 0.01 eV per atom, and by 0.02 in oxides."]}, "values": {"volume_Å3_per_atom": 21.05, "density_g_per_cm3": 5.81, "formation_energy_eV_per_atom": -0.334, "band_gap_eV": 0.68, "least_direct_gap_eV": 0.68, "magnetic_order": "none"}, "structure": {"cell": {"a": 7.508, "b": 7.869, "c": 8.55}, "sites": [["Pb", "2a", 0, 0.0641, 0], ["Pb", "2a", 0, 0.4179, 0.3024], ["Cu", "4b", 0.2414, 0.2217, 0.7382], ["As", "2a", 0, 0.0031, 0.4706], ["As", "2a", 0, 0.5672, 0.8821], ["S", "2a", 0, 0.2562, 0.5939], ["S", "2a", 0, 0.7237, 0.1081], ["S", "4b", 0.227, 0.0603, 0.3012], ["S", "4b", 0.2312, 0.3935, 0.9511]], "relaxed_in": "LDA", "starting_structure": "a measured one from the Crystallography Open Database", "before_relaxation": {"space_group": "Pmn2_1", "cell": {"a": 7.634, "b": 8.076, "c": 8.737}, "sites": [["Pb", "2a", 0, 0.0537, 0], ["Pb", "2a", 0, 0.421, 0.3134], ["Cu", "4b", 0.2411, 0.2257, 0.7348], ["As", "2a", 0, 0.0041, 0.4646], ["As", "2a", 0, 0.5632, 0.8809], ["S", "2a", 0, 0.2515, 0.5863], ["S", "2a", 0, 0.722, 0.0997], ["S", "4b", 0.2247, 0.0587, 0.3013], ["S", "4b", 0.2294, 0.3958, 0.9507]]}}, "measured": ["Measured at an unlisted temperature: a = 7.634 Å, b = 8.076 Å and c = 8.737 Å (Edenharter et al., Zeitschrift für Kristallographie 131, 397, 1970; COD 9008199). The relaxed volume is 6.2% smaller. In the measured cell, the relaxed fractional coordinates put every atom within 0.12 Å of its measured place."], "notes_on_the_results": {"notes": ["Relaxed PbCuAsS₃: space group Pmn2_1, 24 atoms in the primitive cell, 21.05 Å³ per atom, 5.81 g/cm³", "Neighbours: Pb1 has 7 S at 2.83 to 3.15 Å and 2 Cu at 3.14 Å. Pb2 has 6 S (4 at 2.80 to 2.92 and 2 at 3.29 Å) [2 more S at 3.47 Å]. Cu has 4 S at 2.21 to 2.30 Å and 1 Pb at 3.14 Å [CuS₄ tetrahedron, angles 102 to 114°]. As1 and As2 have 3 S at 2.25 to 2.29 Å [AsS₃ trigonal pyramid]. S1 has 2 Cu at 2.21 Å, 1 As at 2.25 Å and 1 Pb at 2.80 Å. S2 has 2 Cu at 2.28 Å, 1 As at 2.29 Å and 2 Pb at 2.83 and 2.92 Å. S3 has 1 As at 2.28 Å, 1 Cu at 2.30 Å (As–S–Cu 92°) and 3 Pb (1 at 2.84, 1 at 3.09 and 1 at 3.29 Å). S4 has 1 Cu at 2.27 Å, 1 As at 2.29 Å (Cu–S–As 100°) and 2 Pb at 2.81 and 3.15 Å. The shortest Pb–As distance is 3.57 Å, Cu–Cu 3.62 Å and Pb–Pb 3.80 Å.", "Formation energy: −0.334 eV per atom, from fcc Pb (space group Fm-3m), fcc Cu (space group Fm-3m), grey As (space group R-3m) and orthorhombic S₈ (space group Fddd).", "Magnetism: no moments survive from a start with parallel spins.", "Band gap (LDA): 0.68 eV, direct, at Γ. Spin–orbit coupling, which is left out, may narrow or close this gap. In our tests on 186 insulators with lead, pooled over methods from PBE and r²SCAN to hybrids and G₀W₀, it took 0.3 eV off the gap in the median, and up to 1.4."]}, "run_times": {"this_calculation": ["The learned potential PET-MAD, first guess at the structure, which DFT may not use (24 atoms): 19 s on 4 vCPUs (AMD EPYC).", "LDA single point, 3 runs (24 atoms): from 49 s (3×3×3 k-mesh, spin-polarised) to 96 s (128 k-points) on 4 vCPUs, summing to 3.8 min.", "LDA relaxation (24 atoms, 36 k-points, 8 steps): 1.8 min on 16 vCPUs (AMD EPYC).", "LDA single point with band energies (24 atoms, 48 k-points, bands at 72 k-points): 42 s on 16 vCPUs (AMD EPYC).", "LDA single point with band energies (24 atoms, 48 k-points, bands at 4 k-points): 36 s on 4 vCPUs (AMD EPYC).", "Together these used 58 vCPU-minutes."]}}